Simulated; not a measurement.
{"formula": "C12H8CoN2O6", "space_group": "C2/c", "property": "orbital make-up of the electronic states", "method": {"name": "r²SCAN+rVV10, with Löwdin's projections of the states", "program": "our DFT code", "known_error": "In our tests on 61 crystals, our DFT code and VASP agreed within 0.05 eV on a centre and 1 point on a share nine times in ten, but another choice of orbitals often changes a share by 10 to 60% of itself, and typically moves a centre by 0.1 eV, or by 0.3 for an early metal's d and 0.7 for a metal's p."}, "notes": ["Our DFT code projects the states on free atoms' orbitals, made orthogonal by Löwdin's method, and our own script averages over energy, so counts and shares are approximate.", "A shell's centre is the mean energy of the middle 80% of its filled states, over all its element's atoms, and its marks are the means around their 10% and 90% points. Its count includes its share of the bonds, so a formally empty shell has one too.", "What a shell has below the lowest energy that is counted, as in the 2s bands of N, O and F, is left out, so its count can be short.", "Energies are from the valence-band top, and states are counted down to −12 eV. A shell may have gaps between its marks, so its centre is a mean and needn't be a level. Weight in a distant band can pull a mark far out, and the centre too.", "The shares of the highest filled and the lowest empty state are means over any states that are degenerate with them. Those within 0.3 eV can differ, since a flatter band nearby can outweigh that state.", "The rest of the states lies in shells that aren't named, such as most elements' outer s, or in no orbital, as between the atoms. Most metals' empty p shells aren't projected on, so their neighbours' counts and shares take in part of that weight.", "The remaining notes are on the crystal's structure and ground state.", "Without a U, the gap in r²SCAN+rVV10 of a compound with moments on an open d shell can be several times too narrow.", "r²SCAN+rVV10 can choose the wrong magnetic order, or give one to a crystal that really has none."], "values": {"filled_shells": {"N 2p": {"electrons_per_atom": 2.2, "centre_eV": -7.7, "lower_mark_eV": -9.4, "upper_mark_eV": -3.3}, "H 1s": {"electrons_per_atom": 0.6, "centre_eV": -7.24, "lower_mark_eV": -10.0, "upper_mark_eV": -5.0}, "Co 3d": {"electrons_per_atom": 7.2, "centre_eV": -1.72, "lower_mark_eV": -4.8, "upper_mark_eV": 0.0}, "C 2p": {"electrons_per_atom": 2.4, "centre_eV": -6.19, "lower_mark_eV": -9.7, "upper_mark_eV": -2.7}, "O 2p": {"electrons_per_atom": 4.6, "centre_eV": -4.65, "lower_mark_eV": -8.7, "upper_mark_eV": -1.9}}, "shares_within_0.3_eV_of_the_valence_band_top_percent": {"Co 3d": 89, "O 2p": 7, "C 2p": 2, "the rest": 1}, "shares_within_0.3_eV_of_the_conduction_band_bottom_percent": {"C 2p": 58, "N 2p": 23, "O 2p": 12, "Co 3d": 4, "the rest": 3}, "shares_of_the_highest_filled_state_percent": {"Co 3d": 89, "O 2p": 8, "C 2p": 2, "the rest": 1}, "shares_of_the_lowest_empty_state_percent": {"C 2p": 58, "N 2p": 23, "O 2p": 12, "Co 3d": 4, "the rest": 3}}, "structure": {"cell": {"a": 13.872, "b": 5.447, "c": 15.014, "beta": 95.16}, "sites": [["N", "8f", 0.1619, 0.2509, 0.3695], ["H", "8f", 0.0691, 0.3268, 0.4655], ["H", "8f", 0.1245, 0.0231, 0.0614], ["H", "8f", 0.1752, 0.305, 0.1351], ["H", "8f", 0.2413, 0.3417, 0.7222], ["Co", "4e", 0, 0.4241, 0.25], ["C", "8f", 0.0273, 0.0802, 0.7075], ["C", "8f", 0.1246, 0.2013, 0.4479], ["C", "8f", 0.1574, 0.0054, 0.4994], ["C", "8f", 0.231, 0.147, 0.9724], ["C", "8f", 0.232, 0.1062, 0.3405], ["C", "8f", 0.2328, 0.4097, 0.1093], ["O", "8f", 0.0473, 0.128, 0.1772], ["O", "8f", 0.0473, 0.2834, 0.6751], ["O", "8f", 0.1308, 0.4434, 0.3223]], "relaxed_in": "r²SCAN+rVV10", "starting_structure": "a measured one from the Crystallography Open Database"}, "ground_state": {"method": "r²SCAN+rVV10", "program": "our DFT code", "energy_above_hull_meV_per_atom": 314, "magnetic_order": "antiferromagnetic"}, "run_times": {"this_property": ["Our DFT code, r²SCAN+rVV10 single point with density of states (116 atoms, 36 k-points, 192-point k-mesh for the density of states, spin-polarised): 19 min on 16 vCPUs (AMD EPYC)."]}}